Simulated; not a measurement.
{"formula": "Ba2TiS4", "space_group": "Pnma", "property": "point defect", "of": {"defect": "Cl on S's site", "site": ["S", "4c", 0.0187, 0.25, 0.9067]}, "method": {"name": "DD-RSH-CAM supercell at one k-point, with the atoms held where r²SCAN+rVV10 left them after a search in PBEsol, and corrected for its size", "program": "Our DFT code for the hybrid's energies, with VASP 6.6.1 for the search and the defect's orbitals, our DFT code for the band gap and the permittivities, and pydefect 0.10.1 for the correction", "known_error": "Seventeen donors' levels were 0.19 eV from measured ones on average, but the six deeper than 0.1 eV were 0.4 off and the worst 1.7. Those checks against measurement, and any on this hybrid's levels in the notes, took its energies from VASP, and weren't repeated with our DFT code's, which are used here."}, "notes": ["Only the nearest neighbours are listed, so longer bonds may be left out.", "The remaining notes are on the crystal's structure and ground state.", "The gap in r²SCAN+rVV10 is typically 20 to 30% too narrow, by our tests."], "caution": "Some of these results are doubtful; see the notes after them.", "values": {"host_band_gap_eV": 3.58, "stable_charges": [1, 0], "further_charges_may_be_stable": true, "transition_levels": [{"charges": "+1/0", "above_valence_band_eV": 2.31, "below_conduction_band_eV": 1.27}]}, "structure": {"cell": {"a": 9.083, "b": 6.815, "c": 12.329}, "sites": [["Ba", "4c", 0.0246, 0.25, 0.1734], ["Ba", "4c", 0.367, 0.25, 0.9168], ["Ti", "4c", 0.2721, 0.25, 0.5737], ["S", "4c", 0.0187, 0.25, 0.9067], ["S", "4c", 0.1927, 0.25, 0.4009], ["S", "8d", 0.1672, 0.5096, 0.6503]], "relaxed_in": "r²SCAN+rVV10", "starting_structure": "a measured one from the Crystallography Open Database"}, "ground_state": {"method": "r²SCAN+rVV10", "program": "our DFT code", "energy_above_hull_meV_per_atom": 0, "magnetic_order": "none"}, "notes_on_the_results": {"notes": ["Charges from +1 to −1 were calculated, in a supercell of 56 atoms whose images lie 11.4 Å apart. There, at one mean-value k-point, away from Γ, VASP relaxed eleven defect structures with PBEsol, and then, with r²SCAN+rVV10, the best at each charge that the defect held. A relaxation stops, often at its first step in the second functional, once it is predicted to gain under 4 meV more in the first or 8 meV in the second, and that gain is counted. One that runs out of steps may have up to 50 meV left. The size correction (after Kumagai and Oba) uses a static permittivity of 12 to 20 by axis. Of three sites it is on the one that is lowest at a charge of +1, by 0.02 and 0.05 eV in PBEsol. Its other charges were started only there, and on another site its levels may differ.", "VASP then ran DD-RSH-CAM on three of the defect's structures and on the perfect cell, with the atoms held. Those are the states that were stable in r²SCAN or might become so, and the hybrid hasn't tested any other charge. The valence-band top is the perfect cell's highest level, moved by r²SCAN's step from its k-point to the true top, and the gap of 3.6 eV is DD-RSH-CAM's by our DFT code. DD-RSH-CAM's share of exact exchange falls from 100% at short range to 19% at long range, which is the inverse of the crystal's electronic permittivity, and is half way between at 0.4 Å. Where a band edge is made of d levels whose shell isn't full, DD-RSH-CAM's gap can be far too wide: by 1 to 3 eV in the monoxides from MnO to NiO (Liu et al., 2020, J. Phys.: Condens. Matter 32, 015502). In our tests it is 0.7 eV too wide in TiO₂, whose shell is empty, and in LiCoO₂, whose cobalt has no moment, it is 6.5 eV where HSE06 gives 4.2. Our DFT code then ran each of VASP's DD-RSH-CAM supercells again, with its own PAW files, starting from VASP's spins, and sought no other spin. The hybrid's energies and forces, the potentials for its size corrections and the perfect cell's levels are all our DFT code's. VASP's runs give only the shapes and heights of the defect's orbitals, which decide whether a state counts, and the atoms' shares of the spin.", "As the Fermi level rises through the gap, the defect's charge goes from +1 to 0. (+1/0) lies 2.31 eV above the valence-band top and 1.27 eV below the conduction-band bottom. No negative state was found to be stable in the gap (but no starting structure put a second electron into the first one's distortion).", "Counting from the valence-band top, the study from r²SCAN+rVV10's energies, in HSE06's gap of 3.0 eV, has (+1/0) at 2.25 eV. That puts (+1/0) 0.71 eV below HSE06's conduction-band bottom. That study's energy at a charge of 0 isn't plain r²SCAN's, whose self-interaction tends to spread a carrier. The trapped electron's energy is taken from its orbital, as calculated in the same structure without that carrier.", "At a charge of +1, it has 1 Ti at 2.33 Å and 2 Ba at 3.22 to 3.34 Å, where S had 1 Ti at 2.25 Å and 2 Ba at 3.17 to 3.29 Å. At a charge of 0, with one unpaired electron and 96% of the atoms' spin on one Ti, it has 1 Ti at 2.39 Å and 2 Ba at 3.11 to 3.28 Å, where S had 1 Ti at 2.25 Å and 2 Ba at 3.17 to 3.29 Å.", "With self-interaction taken out, the study in r²SCAN traps an electron 0.71 eV from the conduction-band bottom, at a charge of 0. Methods can differ by half an eV or more on such a carrier, even on one structure.", "At a charge of −1 the extra electrons spread widely from each of the search's usual starting structures that settled in PBEsol, whose conduction band lies too low. So three distorted starting structures were relaxed again at a k-point where that band lies 0.13 eV higher. None gave a settled structure with those electrons localised in the gap. A DX centre isn't ruled out.", "The remaining notes are on the crystal's structure and ground state.", "Learned potentials relaxed some other structures of this formula and put them higher, and DFT didn't calculate them, so one may still be lower."]}, "run_times": {"this_property": ["Our DFT code, r²SCAN DFPT permittivity and Born charges with their ground state (28 atoms, 24 k-points, further k-points of its own for the field's response): 65 s on 16 vCPUs (AMD EPYC).", "Our DFT code, RPA@r²SCAN dielectric matrix at one q-point with its ground state (28 atoms, 2 k-points, 3,183 empty bands, 100 eV screening cutoff): 4.8 min on 16 vCPUs (AMD EPYC).", "Our DFT code, DD-RSH-CAM single point (28 atoms, 18 k-points): 3.8 min on 32 vCPUs (AMD EPYC).", "Our DFT code, DD-RSH-CAM's screened stand-in single point with band energies (28 atoms, 18 k-points, bands at 1 k-point): 4.7 min on 32 vCPUs (AMD EPYC).", "Our DFT code, r²SCAN single point (28 atoms, 18 k-points): 20 s on 4 vCPUs (AMD EPYC).", "Our DFT code, r²SCAN single point (28 atoms, 48 k-points): 13 s on 16 vCPUs (AMD EPYC).", "Our DFT code, r²SCAN single point with band energies, 2 runs (28 atoms, 18 k-points): 13 s (bands at 19 k-points) and 23 s (bands at 44 k-points) on 16 vCPUs (AMD EPYC).", "Our DFT code, HSE06 single point with band energies (28 atoms, 18 k-points, bands at 1 k-point): 3.7 min on 32 vCPUs (AMD EPYC).", "Our DFT code, r²SCAN single point with band energies (28 atoms, 32 k-points, bands at 4 k-points): 14 s on 16 vCPUs (AMD EPYC).", "Our DFT code, r²SCAN DFPT Γ-point phonons, permittivity and Born charges with their ground state (28 atoms, 24 k-points, further k-points of its own for the field's response): 1.8 min on 16 vCPUs (AMD EPYC).", "pydefect, finite-size charge corrections, 15 runs: 2 to 3 s each on 4 vCPUs (Intel Xeon), summing to 35 s.", "Our DFT code, DD-RSH-CAM single point of a supercell, 4 runs (56 atoms, 1 k-point): from 2.6 min to 40 min (spin-polarised) on 4 vCPUs (Intel Xeon), summing to 67 min.", "Its runs, timed or not, include those on the perfect crystal, and the semilocal search for the defect's structures."]}}